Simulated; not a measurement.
{"property": "adsorption energy", "adsorbate": "MoO2Cl2", "adsorbate_name": "dichlorodioxomolybdenum", "adsorbate_formula": "Cl2MoO2", "surface": "bare β-Mo₂N(001)", "series": ["Adsorption of compounds of Mo on bare β-Mo₂N(001), changing the ligands", "Adsorption of MoO2Cl2 on the bare (100) faces of cubic nitrides and carbides, changing the compound"], "definition": "The energy of the slab with one adsorbate, less those of the relaxed clean slab and the free adsorbate, so that a negative one means binding. It has no zero-point, thermal or spin–orbit term.", "method": "Plane-wave PAW DFT, with a dipole correction and Gaussian smearing of 0.2 eV, extrapolated to none. r²SCAN+rVV10 relaxed the slabs at a cutoff of 570 eV with a shifted 2×2 mesh, and their energies are single points with a Γ-centred 3×3 mesh. rev-vdW-DF2 and vdW-DF2 each relaxed the lowest structure and its references again, with no search of its own (so a looser form may be lower in it) and with the slab scaled to its own lattice, at 510 eV (570 for vdW-DF2). The free adsorbate is in a box, at Γ with 0.01 eV of smearing. The DFT code's cutoffs are the middle of a smooth edge, and its single points have its search for lower electronic states. The slab's runs have no spin, though r²SCAN+rVV10 would lower the clean one's free energy at this smearing by 0.04 eV by making it magnetic, which is probably an artefact.", "slab": "The slab was cut from the bulk crystal, with 4 atomic layers. The lowest 2 are held at the bulk's places. The best arrangements from annealing with the learned potential PET-MAD-S were at most 0.01 eV lower in DFT. Its cell has 64 Mo and 32 N, and one adsorbate on one side, which is 0.69 per nm².", "search": "The learned potential PET-MAD with D3 and another learned potential proposed poses from 208 starts and 48 further moves. DFT took a few steps in 7 trials, and went on to relax 3. The search was for the whole molecule, and didn't look for its reactions, whose products may lie much lower. Starts were put in contact, so a barrier may lie between the gas and a structure here.", "known_errors": "Against 5 measured energies of small molecules on RuO₂, IrO₂ and TiN, r²SCAN+rVV10 failed our check. It missed them by 0.47 eV on average (41% of their mean), mostly binding too strongly. The other methods' errors in the energies were 31% in rev-vdW-DF2, 17% in vdW-DF2 and 36% in RPBE. None of those adsorbates had Cl or Mo. Against the RPA on its own structures, on Cu, Ru, Mo and TiN, r²SCAN+rVV10 bound molecules more strongly by 0.42 eV on average (44%, in 38 cases), and atoms and radicals by 0.45 eV (12%, in 17). rev-vdW-DF2 did so by 21% and 13%. In 70 random cases, two searches that were at least as thorough as this one differed by over 0.05 eV in five (by up to 1.2 eV, or about 50%), and in a sixth only one of them found a minimum with the molecule whole. So a lower structure is missed in a few per cent or more. In 25 cases, 1.3 to 2 times the area moved the energy by 0.02 eV on average (1%), and 0.19 at most. On ten metallic faces two more held layers moved CO's and O's energies by 0.06 eV on average (2%), and by 0.13 at most.", "notes": ["The energies here count from a higher, metastable form."], "adsorption_energy_eV": {"r²SCAN+rVV10": -5.77, "rev-vdW-DF2": -5.19, "vdW-DF2": -4.3}, "agreement": "The 3 functionals agree on the sign. They span 1.47 eV, or 25% of r²SCAN+rVV10's value.", "log10_of_the_desorption_rate_per_s": {"about": "Only an estimate, which takes the binding energy for the barrier. Its prefactor of 1e16 per second is assumed, and could be off by two or three powers of ten. Each 0.1 eV of error in the energy is about another, and r²SCAN+rVV10 mostly binds too strongly, so the true rate is probably higher, and may lie outside the range. A reaction may come first.", "150 °C": {"r²SCAN+rVV10": -53, "range_over_the_functionals": [-53, -35]}, "300 °C": {"r²SCAN+rVV10": -35, "range_over_the_functionals": [-35, -22]}}, "in_r²SCAN+rVV10": {"geometry": {"about": "A bond here is a distance within 0.4 Å of the sum of two covalent radii, or 0.3 Å with H.", "binding": "2 of its O are each bonded to 1 Mo of the surface; its Mo is bonded to 2 Mo of the surface; 2 of its Cl are each bonded to 1 Mo of the surface.", "bonds_to_the_surface": {"adsorbate O (which had bonds to 1 Mo) to surface Mo (which had 3 N among its neighbours)": {"ang": [1.97], "bond_index_ICOBI": [0.67]}, "adsorbate Mo (which had bonds to 2 Cl and 2 O) to surface Mo (which had 3 N among its neighbours)": {"ang": [2.87], "bond_index_ICOBI": [0.45]}, "adsorbate O (which had bonds to 1 Mo) to surface Mo (which had 2 N among its neighbours)": {"ang": [1.99], "bond_index_ICOBI": [0.62]}, "adsorbate Mo (which had bonds to 2 Cl and 2 O) to surface Mo (which had 2 N among its neighbours)": {"ang": [2.99], "bond_index_ICOBI": [0.36]}, "adsorbate Cl (which had bonds to 1 Mo) to surface Mo (which had 3 N among its neighbours)": {"ang": [2.47], "bond_index_ICOBI": [0.44]}, "adsorbate Cl (which had bonds to 1 Mo) to surface Mo (which had 2 N among its neighbours)": {"ang": [2.47], "bond_index_ICOBI": [0.42]}}, "height_of_its_lowest_Mo_over_the_outermost_Mo_and_N_ang": 1.83, "its_most_changed_bonds_free_and_adsorbed_ang": {"Mo–Cl": [[2.249, 2.521], [2.249, 2.516]], "Mo–O": [[1.675, 1.841], [1.675, 1.82]]}, "largest_move_in_the_slab_but_for_H_ang": {"N": 0.19}, "shortest_distance_to_its_periodic_images_ang": 8.7}, "parts_of_the_energy_eV": {"straining_the_slab": 0.8, "straining_the_adsorbate": 4.98, "joining_the_two_in_those_shapes": -11.55}, "rVV10's_term_within_the_whole_eV": -0.68, "bader_charges_e": {"net_on_the_adsorbate's_atoms": -1.67, "at_its_closest_bonds_before_and_after": {"adsorbate O (which had bonds to 1 Mo)": [-0.75, -0.99], "adsorbate Mo (which had bonds to 2 Cl and 2 O)": [2.46, 1.54], "surface Mo (which had 3 N among its neighbours)": [0.94, 1.21], "adsorbate Cl (which had bonds to 1 Mo)": [-0.48, -0.63]}}, "dipole_of_the_free_adsorbate_debye": 1.22, "work_function_clean_and_covered_eV": [3.79, 4.32], "d_band_centre_of_the_clean_site_from_the_fermi_level_eV": {"Mo": -0.35}, "vibrations": {"about": "Harmonic and unscaled. The slab is fixed but for atoms bonded to the adsorbate (unless 6.5 or more times as heavy as their partner), so some modes are partly the slab's. The zero-point change is with all of it fixed. The adsorbed list has only modes with over 12% of their kinetic energy on the adsorbate. Modes against the surface are rough, and those under 100 cm⁻¹ aren't listed.", "free_per_cm": [1036, 1007, 458, 440, 344, 240, 207, 177, 117], "adsorbed_per_cm": [727, 702, 484, 427, 337, 309, 295, 278, 263, 228, 225, 209, 204, 196, 182, 176, 171, 165, 161, 156, 151, 138, 134, 107], "change_of_zero_point_energy_on_adsorption_eV": 0.03}, "other_relaxed_structures": [{"binding": "Its Mo is bonded to 1 Mo of the surface; 2 of its O are each bonded to 1 Mo of the surface; 2 of its Cl are each bonded to 1 Mo of the surface.", "closest_bonds": ["adsorbate Mo (which had bonds to 2 Cl and 2 O) to surface Mo (which had 2 N among its neighbours), 2.26 Å", "adsorbate O (which had bonds to 1 Mo) to surface Mo (which had 3 N among its neighbours), 1.97 Å"], "energy_from_the_same_zero_eV": -5.06}, {"binding": "It is split into ClMoO2 (bonded to the surface's Mo and N) and Cl (bonded to the surface's Mo). Within the adsorbate 1 Mo–Cl bond opened.", "energy_from_the_same_zero_eV": -4.44}], "structure": {"about": "In Å, from the slab's nearest atom, with z along the outward normal.", "cell_ang": [[12.014, 0.0, 0.0], [0.0, 12.014, 0.0], [0.0, 0.0, 27.0]], "adsorbate": ["Mo 1.22 -1.52 1.86", "O 0.03 -0.12 1.97", "O 0.02 -2.89 1.89", "Cl 3.05 -3.16 2.41", "Cl 3.03 0.16 2.39"], "nearest_atoms_of_the_slab": ["Mo 0.00 0.00 0.00", "Mo -0.07 -2.97 -0.10", "Mo 2.89 -2.87 -0.04", "Mo 2.90 0.02 -0.08", "N 1.41 -4.56 0.02", "N 1.40 1.62 0.11", "N -1.69 -1.47 0.04", "N 4.50 -1.46 0.12", "Mo 1.39 -1.48 -1.88", "Mo -0.16 -6.05 -0.12", "Mo -3.17 -3.03 -0.12", "Mo -3.11 0.01 -0.22", "Mo -0.11 3.04 -0.21", "Mo 2.92 3.08 -0.11", "Mo 2.89 -5.98 -0.22", "Mo 5.97 0.05 -0.11", "Mo 5.92 -2.98 -0.21"]}}, "as_the_other_functionals_relaxed_it": {"rev-vdW-DF2": {"lattice_longer_by_percent": 0.3, "bond_from_its_O_to_Mo_ang": 1.98}, "vdW-DF2": {"lattice_longer_by_percent": 2.9, "bond_from_its_O_to_Mo_ang": 2.02}}, "orbital_levels_from_the_vacuum_eV": {"about": "An empty level within 1.2 eV of the vacuum is left out.", "r²SCAN+rVV10": {"free_adsorbate": {"highest_filled": -8.68, "lowest_empty": -4.51}}}, "runs_below": "They are those on the slab with its adsorbate, and any that ran out of memory. The references' had like inputs, and are left out with their warnings. The first steps were stopped after six on purpose, which the DFT code can call a failure.", "run_times": ["relaxations with a learned potential, and not DFT (101 atoms): 22 s on one shared H100.", "search for poses with the learned potential PET-MAD-S 1.6.0 and D3 (101 atoms): 643 s on 16 vCPUs (Intel Xeon).", "r²SCAN+rVV10 first steps from several poses in the DFT code, 2 runs (101 atoms): 1,787 to 2,071 s each on 8 vCPUs (Intel Xeon).", "r²SCAN+rVV10 relaxation, 3 runs (101 atoms): 383 to 549 s each on 8 vCPUs (Intel Xeon).", "r²SCAN+rVV10 forces at displaced structures, for vibrations, in the DFT code (101 atoms): 13,098 s on 8 vCPUs (Intel Xeon).", "r²SCAN+rVV10 single point, 3 runs (101 atoms): 550 to 1,954 s each on 16 vCPUs (Intel Xeon).", "rev-vdW-DF2 relaxation (101 atoms): 223 s on 8 vCPUs (AMD EPYC).", "rev-vdW-DF2 single point (101 atoms): 162 s on 16 vCPUs (Intel Xeon).", "vdW-DF2 relaxation (101 atoms): 410 s on 8 vCPUs (AMD EPYC).", "vdW-DF2 single point (101 atoms): 210 s on 16 vCPUs (AMD EPYC)."]}